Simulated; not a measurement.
{"formula": "CaMn(BO3)2", "space_group": "R-3", "property": "surface energy and band edges", "of": {"face": "(1 0 -1 1)", "termination": "O, with half a plane of Ca at 0.29 Å and B at 1.21 Å beneath it as cut"}, "method": {"name": "r²SCAN+U (U = 1.7 eV on Mn) on a slab, with HSE06 for the band edges that are marked so", "program": "dft", "known_error": "Magnets with a gap are untested, and on ten faces of other crystals ionisation energies were on average 0.8 eV too low in r²SCAN and 0.4 eV off in HSE06, and up to 1.7 and 1.1 too low. No slab in those tests had a U."}, "notes": ["The slab was started in the crystal's magnetic order, and no other was tried at the face.", "The band edges are the crystal's own, and leave out the face's states in the gap.", "The moments are sizes, for each element's outermost atoms, however deep those lie. Each is within a sphere whose radius is about 0.4 of its atom's shortest bond, so a change in that bond at the face changes the value by that alone.", "The cut isn't flat, but goes round some atoms.", "The cut breaks 11.8 Ca–O (2.37 Å) and 7.9 Mn–O (1.90 Å) bonds per nm², for the two new faces together.", "With a U, the d or f electrons at a face may have several states, and no other was sought.", "The slab is bare and stoichiometric. A learned potential (PET-OMat) chose its cut and starting positions, from which r²SCAN+U relaxed it, with its middle held. A reconstruction may have been missed.", "The remaining notes are on the crystal's structure and ground state.", "In our tests on oxides, the gap in r²SCAN with a U missed measured ones by 0.5 eV on average, and was about as often too wide as too narrow.", "r²SCAN+U can choose the wrong magnetic order, or give one to a crystal that really has none."], "caution": "Some of these results are doubtful; see the notes after them.", "structure": {"cell": {"a": 4.718, "c": 15.636}, "sites": [["Ca", "3a", 0, 0, 0], ["Mn", "3b", 0, 0, 0.5], ["B", "6c", 0, 0, 0.2333], ["O", "18f", 0.0226, 0.4005, 0.9044]], "relaxed_in": "r²SCAN+U (U = 1.7 eV on Mn)", "starting_structure": "a calculated one from the Open Quantum Materials Database", "slab": {"atoms": 100, "thickness_A": 19.8, "surface_cell": {"a": 4.72, "b": 10.77, "gamma": 90.0}}}, "values": {"surface_energy_J_per_m2": 1.15, "ionisation_energy_eV": 6.96, "electron_affinity_eV": 4.36, "ionisation_energy_hse06_eV": 7.84, "electron_affinity_hse06_eV": 4.05, "gap_at_face_eV": 1.19, "filled_surface_states_above_valence_top_eV": 0.46, "empty_surface_states_below_conduction_bottom_eV": 0.95, "tensile_surface_stress_averaged_over_directions_N_per_m": 0.8, "outer_atoms_move_out_from_slab_middle_A": {"O": {"least": -0.68, "greatest": -0.14}}, "moment_within_spheres_of_topmost_atoms_μB": {"Mn": 2.65}, "their_moment_within_spheres_in_the_crystal_μB": {"Mn": 2.66}}, "ground_state": {"method": "r²SCAN+U", "program": "dft", "energy_above_hull_meV_per_atom": 11, "magnetic_order": "antiferromagnetic"}, "notes_on_the_results": {"notes": ["Relaxing moves O atoms by up to 2.2 Å, so the values are of a face that has rearranged, and may no longer end as it was cut."]}, "run_times": {"this_property": ["The learned potential PET-OMat, first guess at the structure, which DFT may not use (20 atoms): 16 s on 4 vCPUs (AMD EPYC).", "The learned potential PET-OMat, screening and relaxations of candidate slabs, 4 runs: from 2.0 min (at most 96 atoms, 1 face) to 18 min (at most 200 atoms, 8 faces) on 16 vCPUs, summing to 26 min.", "r²SCAN+U relaxation in a fixed cell, 6 runs (8 k-points, spin-polarised, cell with vacuum): from 64 s (60 atoms, 7 steps) to 2.9 min (120 atoms, 7 steps) on 16 vCPUs, summing to 11 min.", "r²SCAN+U single point, 10 runs (spin-polarised): from 17 s (20 atoms, 90 k-points) to 1.8 min (120 atoms, 10 k-points, cell with vacuum) on 16 vCPUs (AMD EPYC), summing to 7.7 min.", "r²SCAN+U single point, 2 runs (20 atoms, 70 k-points, spin-polarised): 21 to 22 s each on 4 vCPUs (AMD EPYC).", "r²SCAN+U single point with band energies, 3 runs (10 k-points, bands at 22 k-points, spin-polarised, cell with vacuum): from 1.7 min (100 atoms) to 4.0 min (120 atoms) on 16 vCPUs (AMD EPYC), summing to 8.5 min.", "r²SCAN+U single point with band energies (20 atoms, 49 k-points, bands at 1 k-point, spin-polarised): 8 s on 4 vCPUs (AMD EPYC).", "HSE06 single point with band energies (20 atoms, 49 k-points, bands at 3 k-points, spin-polarised): 39 s on 16 vCPUs (AMD EPYC).", "HSE06 single point, 3 runs (spin-polarised, cell with vacuum): from 3.0 min (80 atoms, 3 k-points) to 3.6 min (60 atoms, 6 k-points) on 16 vCPUs (AMD EPYC), summing to 10 min.", "Together these used 17 vCPU-hours.", "These runs were for 3 cuts of its faces together."]}}